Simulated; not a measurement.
{"material": "amorphous Nb₇₀Ge₃₀", "nominal_atomic_percent": {"Ge": 30.0, "Nb": 70.0}, "how_its_cells_were_made": "The learned potential PET-MAD-S 1.6 cooled 6 melts of about 100 atoms (starting temperature 2200 to 2500 K) at 17 to 20 K/ps, with its pressure corrected to DFT's, to 45% of their starting temperature, and then to 300 K in a few ps. VASP, in r²SCAN at one k-point, without spin, then relaxed each glass's atoms and volume at 0 K. So fast a quench leaves more disorder than a real glass has, and the composition may really crystallise or unmix.", "cell": "Number 1 of 6. One cell's values scatter about the glass's.", "atoms_in_the_cell": {"Ge": 30, "Nb": 70}, "structure": {"method": "A learned potential's quench, relaxed in r²SCAN by VASP.", "cubic_cell_side_angstrom": 12.073, "positions_angstrom": {"Ge": [[9.79, 8.81, 5.23], [1.77, 6.15, 11.31], [6.15, 2.48, 7.62], [9.83, 2.81, 1.16], [8.5, 1.17, 10.25], [6.63, 6.71, 11.55], [2.94, 10.17, 0.69], [6.62, 9.66, 5.22], [0.01, 10.83, 7.07], [0.7, 1.15, 3.7], [3.52, 1.39, 9.77], [6.62, 3.86, 0.84], [11.72, 4.37, 11.99], [8.46, 1.9, 5.05], [4.38, 0.53, 4.6], [9.49, 4.43, 8.27], [2.79, 7.51, 5.99], [0.1, 1.54, 10.31], [4.31, 8.38, 9.72], [8.04, 11.26, 8.35], [5.96, 5.31, 4.71], [3.61, 6.81, 1.89], [11.2, 6.29, 4.68], [11.12, 9.57, 0.27], [2.99, 2.74, 1.12], [1.98, 4.01, 8.21], [0.32, 7.93, 8.33], [7.15, 10.56, 0.97], [7.68, 7.67, 7.77], [9.09, 6.58, 2.48]], "Nb": [[11.67, 3.02, 7.89], [10.21, 1.27, 3.16], [0.36, 3.69, 4.6], [0.04, 10.63, 9.87], [5.23, 8.65, 0.8], [5.28, 7.31, 6.63], [0.74, 5.72, 6.68], [4.46, 3.75, 9.0], [10.48, 8.25, 10.13], [9.89, 9.47, 7.91], [2.16, 2.29, 6.21], [2.91, 0.28, 2.31], [11.06, 4.76, 2.54], [7.84, 8.97, 3.07], [5.37, 1.78, 2.36], [2.91, 2.84, 3.79], [7.94, 6.89, 5.0], [2.01, 0.45, 11.72], [10.08, 3.11, 10.45], [11.36, 10.87, 4.38], [0.45, 2.19, 1.28], [4.08, 0.37, 7.34], [5.01, 7.72, 3.97], [11.1, 6.79, 0.39], [11.79, 5.54, 9.54], [1.33, 8.02, 1.21], [5.08, 11.83, 0.08], [5.03, 10.52, 2.88], [8.88, 5.12, 0.24], [3.55, 4.89, 6.08], [6.08, 0.55, 9.53], [9.53, 10.87, 2.07], [4.56, 4.5, 2.68], [8.6, 6.28, 9.85], [1.92, 3.48, 10.77], [9.01, 10.76, 10.96], [1.61, 4.93, 1.56], [1.49, 0.56, 8.27], [0.53, 11.07, 1.93], [5.7, 9.89, 7.86], [10.16, 6.77, 7.14], [9.0, 11.37, 5.68], [3.98, 9.93, 5.57], [1.77, 6.24, 3.89], [2.49, 9.63, 7.85], [7.26, 4.98, 7.04], [7.77, 1.26, 0.66], [2.35, 9.18, 3.36], [11.2, 8.33, 2.83], [7.02, 9.11, 10.18], [1.7, 8.69, 10.58], [4.93, 2.46, 11.64], [5.77, 2.73, 5.04], [7.26, 3.61, 9.97], [7.88, 3.81, 3.18], [4.33, 5.15, 11.72], [11.29, 1.2, 6.01], [3.67, 10.82, 10.02], [6.5, 6.31, 2.07], [8.6, 8.3, 0.43], [2.76, 6.42, 8.89], [10.51, 0.27, 8.67], [9.9, 4.09, 5.6], [6.53, 0.15, 6.3], [10.74, 0.37, 0.09], [1.91, 11.58, 5.35], [5.7, 6.29, 9.14], [0.38, 8.53, 5.68], [7.28, 0.17, 3.33], [8.7, 1.98, 7.66]]}}, "density": {"method": "The volume that VASP's r²SCAN gave after the learned potential's quench.", "known_error": "Against 31 measured amorphous metals it was 3% high on average, and its root-mean-square error in a change was 9%.", "g_per_cm3": 8.19}, "resistivity": {"method": "Calculated by the Kubo–Greenwood formula, in r²SCAN without spin, by our plane-wave PAW DFT code, at 500 eV on a shifted 3×3×3 mesh. The formula's delta function is broadened to a half-width of 0.1 eV at 1/e of its height. The conductivity is averaged over the axes. The structure is VASP's relaxed one, with no thermal motion, so the temperature enters only by the Fermi function. Spin–orbit coupling, localisation beyond the cell, and a real sample's impurities, voids and surfaces are left out.", "known_error": "It narrowly missed our bar on 93 measured amorphous metals with under 40% of Mn, Fe and Co. It was about 10% low on average, and the root-mean-square error of the logarithm was 26% (32% among films), against 53% for one constant. By a split made afterwards, the 71 that are based on transition metals give 21% against 28%, with 83% of clearly different pairs in the right order, where our bar is 85%. All ten that measure over 300 µΩ cm came out at 0.4 to 0.7 of that. Only one of the 93 held nitrogen, and none was a boride or phosphide of an early transition metal.", "cautions": ["Some of these results are doubtful; see the notes after them."], "at_300_k_microohm_cm": 180.0, "at_other_broadenings_microohm_cm": {"0.05 eV": 186.0, "0.2 eV": 176.0, "0.4 eV": 165.0}, "notes_on_the_results": {"cautions": ["In this cell, the program found no broadening at which the conductivity is level at 300 K.", "Among the checked alloys that were calculated at 100 to 200 µΩ cm, one constant did as well as this method (22%), so a small difference from another such alloy may not be real."]}}, "density_of_states": {"method": "Our sums over the same levels, in r²SCAN without spin, by our plane-wave PAW DFT code, each broadened by exp(−x²/s²) with s = 0.15 eV, and counting both spins.", "known_error": "It wasn't checked against measurements. A measured Sommerfeld coefficient is larger than the bare one, by the electrons' coupling to vibrations and spins.", "at_the_fermi_level_per_ev_and_atom": 0.61}, "run_times": ["r²SCAN ground state and Kubo–Greenwood sums in our DFT code (100 atoms): 317 s on 16 vCPUs (AMD EPYC)."]}